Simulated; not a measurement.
{"film": "amorphous SiBCN with 8% H", "gas": "CH₄", "method": "Plane-wave PAW DFT in VASP 6.6.1, at Γ, in fixed periodic cells with one neutral molecule or atom of the gas. The learned potential PET-MAD-S 1.6, with D3, proposed the sites and paths, and chose the optimiser's steps. Any structure here was then relaxed on r²SCAN+rVV10's own forces, with a cutoff of 400 eV and VASP's standard PAW datasets for most non-metals. Those settings also gave the vibrations, and leave multiple bonds such as N₂'s about 1% too long. Energies are single points at those structures, with more accurate datasets and a cutoff of 600 eV, in r²SCAN+rVV10, rev-vdW-DF2, PBE0-D3(BJ) and r²SCAN. The last lacks long-range dispersion, and any of them may prefer another site or path than the first's. Spin is assumed to be absent. Energies have no zero-point or thermal term, unless they say so.", "cells": "The film is modelled by 5 periodic cells, with no surface, which were chosen from 12 for a low energy and a wide gap. Each was built from chosen groups, with no dangling bond, by Wooten, Winer and Weaire's bond switching on our own rough springs, at a chosen 2.3 g/cm³, so its chemistry is assumed, and a deposited film has more defects. The learned potential PET-MAD-S 1.6 then relaxed each, with or without a brief anneal, and kept whichever of 20 or more local disturbances lowered it, and r²SCAN+rVV10 relaxed it to zero stress. Relaxing them broke a few bonds in four of the five, so their gaps may be those of defects. This case tried 5 of them, with their atoms relaxed again in VASP.", "check_against_measurements": "This case has no verdict of its own. r²SCAN+rVV10's medians, with zero-point energy, were compared with measurements by marks that were set beforehand. Plain, melt-quenched amorphous SiO₂ passes, against silica glass. For He, Ne, H₂, O₂, Ar and N₂ the barriers to diffusion are off by 0.11 eV (14%) on average, and the permeabilities, at 200 to 1,000 °C, by a factor of 5. With Kr too, the permeabilities' activation energies are off by 0.16 eV (19%). Ar's barriers are too high, and O₂'s and N₂'s too low. SiO₂ of ordinary density that was built by bond switching is too open: its permeabilities are about 30 times too high, and their activation energies just miss their mark of 25%. A looser set of four barriers to diffusion, whose real films may differ from these cells, is off by 44%, and misses its mark of 35%. He's in amorphous ZrSiO₄ is within 1%, and water's is too low by under 10% in SiO₂ and by about a quarter in porous SiCOH, but H₂'s in hydrogenated carbon is six times too high. Against membranes that probably have pores or defects, with no mark, the activation energies of He and H₂ in SiC:H are six to eight times too high, and in the most methylated SiCOH, He's is about 20% too high and CO₂'s a third of the measured one. So a deposited film may pass a gas far more easily than these cells do.", "known_errors": "These are of the barrier to permeation in r²SCAN+rVV10, with percentages of the values' mean size. A case's cells scatter by 0.42 eV (37%) on average, as a standard deviation, so a median of five is itself rough. In cells of 22 films, nearly all of light elements, eight k-points or single points in a second code (our DFT code) each moved it by under 0.01 eV (under 1%) on average. Relaxing at the final settings moved it by 0.02 eV (1%), mostly through one cell that fell by a fifth. In the learned potential, eight copies of the cell with one molecule lowered it by 0.04 eV (3%) on average, and by up to 0.12 eV, in the 20 that converged. A harder search from another seed gave the same value, to 0.03 eV, in 24 of 28 cells, a lower one in two, a higher one in one, and no path in one. ", "film_alone": {"atoms_in_a_cell": {"Si": 28, "B": 24, "N": 54, "C": 8, "H": 10}, "density_g_per_cm3": 2.39, "median_gap_at_Γ_eV": {"r²SCAN+rVV10": 2.67, "rev-vdW-DF2": 2.27, "PBE0-D3(BJ)": 4.09, "r²SCAN": 2.69}}, "definitions": "A cell's path is the lowest that was found on which the gas can go on without end, in any one direction, through the periodic film. A window is a narrow place between two voids, and a top is a maximum of the energy along a path. The barrier to permeation is the highest top's energy minus the free gas's, and is negative where the whole path lies below that. The barrier to diffusion is that top's energy minus the cell's lowest site's, for a gas that has come to equilibrium among the sites. The gas has to stay whole, with no new covalent bond, though it may bind to a metal's ion, and H₂O, NH₃, HF and H₂ to any cation. Nothing here includes pinholes, cracks, grain boundaries, pores wider than a cell or transport after a reaction, any of which can carry far more in a real film. The potential searched the windows, dropping any hop in which the gas reacts, and it alone shows that a path joins up. DFT converged those of its tops that could be the highest, and their rivals, and then relaxed to both sides of the highest. A ring is a loop of the film's bonds at that top. The gas is followed in straight lines from the top to the minima on both sides, and may cross the smallest ring well before or after the top, which counts only if that ring is still whole. A larger ring is also named if one was found around the gas at the top. A top's lowest vibration is taken for the one along the path, and is left out. The gas's vibrations are harmonic, with the film held. One whose force constant is negative or under 0.05 eV/Å² is listed as soft, and is raised to that wherever it's used. The film's strain energy is that of its atoms as they stand, with the gas taken away, minus the relaxed film's. Two of the film's atoms count as bonded up to 0.33 Å beyond their covalent radii's sum, but not a metal to a metal, Si or Ge, nor two cations that only share an edge. A bond is listed as broken or made only if their distance also changes by more than 0.5 Å.", "cells_with_a_value": 5, "doubts": ["Some of these results are doubtful; see the notes after them."], "median_barrier_to_permeation_eV": {"r²SCAN+rVV10": 1.95, "rev-vdW-DF2": 2.09, "PBE0-D3(BJ)": 1.77, "r²SCAN": 2.26}, "methods_with_dispersion_agree_on_that": {"on_the_sign": true, "spread_eV": 0.32, "as_a_percent_of_r²SCAN+rVV10's": 16}, "median_barrier_to_diffusion_eV": {"r²SCAN+rVV10": 2.3, "rev-vdW-DF2": 2.4, "PBE0-D3(BJ)": 2.12, "r²SCAN": 2.25}, "r²SCAN+rVV10's_medians_with_the_gas's_zero-point_energy_eV": {"permeation": 2.11, "diffusion": 2.4}, "rough_permeability": {"about": "By transition-state theory at each cell's highest top alone: (kT/h) × (q_top/q_gas) × exp(−E/kT) × L²/(3V) ÷ RT. E is the barrier to permeation with no zero-point energy, L the path's repeat and V the cell's volume. q_top is the partition function of the gas's vibrations there, less the lowest, and q_gas the free ideal gas's in a unit volume, both from the bottoms of their wells. Every method takes r²SCAN+rVV10's vibrations. For a dilute gas, the flux through a film is this times the difference in pressure, divided by the thickness. It leaves out other paths and tops, tunnelling, the film's own motion and any change in the film on heating. It's therefore uncertain by a power of ten at best, and by many where the barrier is high, the film is cold or the cells differ. At 25 °C the median cell's lowest site would be half full at about 1e5 Pa, above which the gas isn't dilute and this may not hold.", "median_log10_of_mol_per_m_s_Pa": {"25 °C": {"r²SCAN+rVV10": -50.8, "rev-vdW-DF2": -53.0, "PBE0-D3(BJ)": -47.7, "r²SCAN": -55.9}, "200 °C": {"r²SCAN+rVV10": -37.8, "rev-vdW-DF2": -39.2, "PBE0-D3(BJ)": -35.8, "r²SCAN": -41.0}, "400 °C": {"r²SCAN+rVV10": -31.1, "rev-vdW-DF2": -32.1, "PBE0-D3(BJ)": -29.8, "r²SCAN": -33.4}}, "r²SCAN+rVV10's_in_each_cell": {"25 °C": [-50.8, -29.5, -65.0, -101.0, -45.4], "200 °C": [-37.8, -24.2, -46.8, -69.6, -34.4], "400 °C": [-31.1, -21.5, -37.5, -53.7, -28.7]}}, "by_cell": {"cell 1": {"search": "The potential tried 71 windows and relaxed 13 hops among 29 sites, in 17,828 force calls. The path repeats after 11.1 Å. DFT was run at 1 of its 4 tops, and at 2 of rival paths.", "highest_top": {"energy_above_the_free_gas_eV": {"r²SCAN+rVV10": 1.95, "rev-vdW-DF2": 2.09, "PBE0-D3(BJ)": 1.77, "r²SCAN": 2.26}, "r²SCAN+rVV10": {"it_is": "a converged saddle", "zero-point_energy_above_the_free_gas's_eV": 0.15, "gas's_wavenumbers_per_cm": [260, 360, 440, 480, 600, 1320, 1350, 1370, 1550, 1590, 3030, 3170, 3220, 3270], "gas's_bonds_Å": [1.077, 1.079, 1.08, 1.091], "nearest_contacts_Å": "H···H 1.89, H···N 2.00, H···N 2.03, H···N 2.28, H···Si 2.37, H···Si 2.42", "gas's_Bader_charge": -0.02, "from_its_centre_to_the_untouched_film's_nearest_atom_Å": 1.61, "film's_largest_move_Å": "H 0.79", "film's_strain_energy_eV": 0.69, "film's_bonds_changed": "none", "gas's_atoms_from_its_centre_Å": "C 0.00 0.00 0.00; H -0.93 0.11 0.52; H -0.07 -0.71 -0.81; H 0.73 -0.37 0.70; H 0.24 0.99 -0.39", "film's_atoms_within_4_Å_of_that_centre": "H 1.61 0.00 -1.32; N 2.50 0.11 -0.87; N 1.31 1.61 1.65; N -1.88 -1.50 -1.17; Si 2.45 1.39 0.37; B -2.22 -0.43 -2.04; N -2.90 -0.08 0.97; Si -2.57 -1.66 0.36; H 1.83 -2.06 -1.83; N -1.54 -2.66 1.24; H -1.69 2.43 1.84; N -1.08 3.10 1.38; B -3.52 0.75 -0.03; Si 0.47 3.04 2.05; Si 1.26 1.08 3.33; C -3.36 0.48 -1.58; B 3.44 -0.90 -1.31; C 2.36 3.00 -0.53; N -1.76 -0.45 -3.40; B -3.05 0.04 2.41; H 0.76 -1.22 3.66; N 0.40 -0.30 3.91"}}, "barrier_to_diffusion_eV": {"r²SCAN+rVV10": 2.3, "rev-vdW-DF2": 2.4, "PBE0-D3(BJ)": 2.12, "r²SCAN": 2.25}, "the_step_across_that_top_in_r²SCAN+rVV10": {"gas's_move_Å": 5.1, "film's_largest_move_Å": 0.5, "smallest_ring_found_that_the_gas_passes_through": "Si₆B₄N₁₀", "larger_ring_found_around_the_gas_at_the_top": "Si₈B₃N₁₁", "top_above_the_minima_on_its_two_sides,_at_the_relaxations'_settings_eV": [2.35, 1.67]}}, "cell 2": {"search": "The potential tried 71 windows and relaxed 18 hops among 15 sites, in 15,725 force calls. The path repeats after 11.1 Å. DFT was run at 2 of its 6 tops, and at 3 of rival paths. It found a dip beside the highest, and so searched on beyond that.", "highest_top": {"energy_above_the_free_gas_eV": {"r²SCAN+rVV10": 0.75, "rev-vdW-DF2": 0.88, "PBE0-D3(BJ)": 0.65, "r²SCAN": 1.06}, "r²SCAN+rVV10": {"it_is": "a converged saddle", "zero-point_energy_above_the_free_gas's_eV": 0.11, "gas's_wavenumbers_per_cm": [160, 290, 350, 430, 570, 1290, 1320, 1350, 1520, 1580, 3000, 3070, 3180, 3200], "gas's_bonds_Å": [1.084, 1.085, 1.092, 1.093], "nearest_contacts_Å": "H···H 1.57, H···Si 2.07, H···H 2.13, H···N 2.35, H···H 2.37, H···N 2.38", "gas's_Bader_charge": -0.01, "from_its_centre_to_the_untouched_film's_nearest_atom_Å": 1.58, "film's_largest_move_Å": "H 0.60", "film's_strain_energy_eV": 0.28, "film's_bonds_changed": "none", "gas's_atoms_from_its_centre_Å": "C -0.01 0.00 0.00; H 0.54 0.48 -0.81; H -0.63 0.76 0.45; H 0.78 -0.37 0.67; H -0.64 -0.82 -0.32", "film's_atoms_within_4_Å_of_that_centre": "H 0.16 0.14 2.01; Si 0.13 -0.06 -2.75; N -0.40 0.50 2.77; N -1.61 0.47 -2.30; N 0.22 -1.78 -2.33; H 2.42 -1.67 0.30; H -0.53 -2.97 0.68; N 1.20 2.92 -0.41; N 2.42 -2.15 -0.59; Si 0.96 -2.92 -1.17; N 0.58 2.75 1.92; B 0.30 3.35 0.59; C 1.99 0.49 -2.78; B 3.05 0.39 -1.61; B -0.10 1.91 2.95; B 2.56 2.48 -0.01; N 0.11 -3.57 0.17; Si -1.53 -0.77 3.27; N 3.34 1.45 -0.67; N -1.88 -2.20 2.33; Si -2.04 2.21 -2.37; H 1.22 3.46 -1.29"}}, "barrier_to_diffusion_eV": {"r²SCAN+rVV10": 1.16, "rev-vdW-DF2": 1.27, "PBE0-D3(BJ)": 1.07, "r²SCAN": 1.16}, "the_step_across_that_top_in_r²SCAN+rVV10": {"gas's_move_Å": 1.5, "film's_largest_move_Å": 0.2, "smallest_ring_found_that_the_gas_passes_through": "Si₇B₂N₉", "top_above_the_minima_on_its_two_sides,_at_the_relaxations'_settings_eV": [0.16, 0.01]}}, "cell 3": {"search": "The potential tried 71 windows and relaxed 20 hops among 28 sites, in 20,512 force calls. The path repeats after 11.2 Å. DFT was run at 2 of its 4 tops, and at 2 of rival paths.", "highest_top": {"energy_above_the_free_gas_eV": {"r²SCAN+rVV10": 2.78, "rev-vdW-DF2": 2.9, "PBE0-D3(BJ)": 2.56, "r²SCAN": 3.1}, "r²SCAN+rVV10": {"it_is": "a converged saddle", "zero-point_energy_above_the_free_gas's_eV": 0.17, "gas's_wavenumbers_per_cm": [320, 390, 440, 560, 640, 1340, 1370, 1370, 1570, 1580, 3050, 3170, 3200, 3240], "gas's_bonds_Å": [1.079, 1.079, 1.085, 1.087], "nearest_contacts_Å": "H···H 1.90, H···H 1.97, H···N 2.11, H···N 2.15, H···N 2.19, H···B 2.41", "gas's_Bader_charge": -0.02, "from_its_centre_to_the_untouched_film's_nearest_atom_Å": 1.37, "film's_largest_move_Å": "H 1.09", "film's_strain_energy_eV": 1.64, "film's_bonds_changed": "none", "gas's_atoms_from_its_centre_Å": "C 0.00 0.00 0.00; H -0.65 -0.76 0.41; H 0.73 0.30 0.75; H -0.58 0.86 -0.29; H 0.50 -0.40 -0.88", "film's_atoms_within_4_Å_of_that_centre": "H 0.78 1.87 -1.14; H -1.56 0.22 1.87; N -1.97 1.03 1.39; N 2.61 -0.65 -0.57; N 1.61 2.15 -0.62; B 2.20 -1.64 0.50; N -2.51 -0.35 -1.26; N -1.26 -2.43 -0.73; B -2.85 0.32 0.31; B -1.93 -1.57 -1.66; B 0.11 -2.92 -0.91; C 1.15 -2.86 0.35; Si 2.96 1.14 -0.77; Si -1.02 2.27 2.18; N 0.38 1.60 3.06; N -0.31 3.43 1.16; Si 1.33 3.39 0.52; N -3.43 -0.83 1.16; H 0.17 0.78 3.64; N 2.94 -1.54 1.72; N -1.05 -3.02 1.96; B 0.32 -3.49 1.75; Si -1.72 -3.54 0.44"}}, "barrier_to_diffusion_eV": {"r²SCAN+rVV10": 3.24, "rev-vdW-DF2": 3.37, "PBE0-D3(BJ)": 3.02, "r²SCAN": 3.26}, "the_step_across_that_top_in_r²SCAN+rVV10": {"gas's_move_Å": 4.9, "film's_largest_move_Å": 1.3, "smallest_ring_found_that_the_gas_passes_through": "Si₃B₄CN₆", "top_above_the_minima_on_its_two_sides,_at_the_relaxations'_settings_eV": [3.26, 0.14]}}, "cell 4": {"search": "The potential tried 71 windows and relaxed 31 hops among 24 sites, in 27,294 force calls. The path repeats after 10.5 Å. DFT was run at 1 of its 6 tops, and at 0 of rival paths.", "highest_top": {"energy_above_the_free_gas_eV": {"r²SCAN+rVV10": 4.86, "rev-vdW-DF2": 4.7, "PBE0-D3(BJ)": 4.65, "r²SCAN": 5.23}, "r²SCAN+rVV10": {"it_is": "a converged saddle", "zero-point_energy_above_the_free_gas's_eV": 0.21, "gas's_wavenumbers_per_cm": [430, 450, 600, 680, 890, 1280, 1340, 1410, 1550, 1630, 2850, 3180, 3290, 3350], "gas's_bonds_Å": [1.065, 1.072, 1.074, 1.105], "nearest_contacts_Å": "H···B 1.56, H···H 1.71, H···N 1.87, H···H 1.96, H···N 1.96, H···N 2.04", "gas's_Bader_charge": -0.04, "from_its_centre_to_the_untouched_film's_nearest_atom_Å": 1.54, "film's_largest_move_Å": "N 0.98", "film's_strain_energy_eV": 1.72, "film's_bonds_changed": "none", "gas's_atoms_from_its_centre_Å": "C -0.01 0.00 0.01; H -0.33 0.75 -0.69; H -0.21 0.32 1.01; H 1.04 -0.17 -0.29; H -0.43 -0.96 -0.14", "film's_atoms_within_4_Å_of_that_centre": "B 2.00 0.48 0.76; H 1.36 -0.62 -1.92; N 1.61 -0.60 1.72; N 1.48 1.87 0.74; N -1.93 -1.03 -1.26; B 1.17 2.30 -0.64; Si -2.44 0.65 -1.04; Si -0.90 -0.68 -2.61; Si 0.86 -2.18 1.66; N -1.30 1.02 -2.38; H -0.19 -2.89 -0.32; N -0.49 -2.84 0.66; N 0.80 -1.03 -2.66; B 0.82 2.19 1.98; N -2.71 1.43 0.54; N 2.01 1.83 -1.68; N 0.00 3.07 -1.04; N 3.31 0.47 0.13; N -0.37 3.01 1.80; B 3.18 1.08 -1.24; N 2.07 -2.96 0.64; Si -2.03 2.81 1.43; N -2.40 -1.94 2.18; Si -0.96 2.67 -2.49; B -3.03 -1.94 -1.30; N 1.41 1.60 3.18; Si -2.18 -3.04 0.95; Si 2.36 0.11 3.06; H 2.96 -2.46 0.71"}}, "barrier_to_diffusion_eV": {"r²SCAN+rVV10": 4.97, "rev-vdW-DF2": 4.71, "PBE0-D3(BJ)": 4.81, "r²SCAN": 4.98}, "the_step_across_that_top_in_r²SCAN+rVV10": {"gas's_move_Å": 6.6, "film's_largest_move_Å": 0.6, "smallest_ring_found_that_the_gas_passes_through": "Si₄B₃N₇", "top_above_the_minima_on_its_two_sides,_at_the_relaxations'_settings_eV": [3.57, 3.08]}}, "cell 5": {"search": "The potential tried 72 windows and relaxed 29 hops among 32 sites, in 25,764 force calls. The path repeats after 11.0 Å. DFT was run at 1 of its 2 tops, and at 1 of rival paths.", "highest_top": {"energy_above_the_free_gas_eV": {"r²SCAN+rVV10": 1.66, "rev-vdW-DF2": 1.72, "PBE0-D3(BJ)": 1.47, "r²SCAN": 1.99}, "r²SCAN+rVV10": {"it_is": "a converged saddle", "zero-point_energy_above_the_free_gas's_eV": 0.13, "gas's_wavenumbers_per_cm": [200, 360, 410, 500, 590, 1300, 1320, 1360, 1530, 1550, 2970, 3100, 3200, 3230], "gas's_bonds_Å": [1.08, 1.082, 1.088, 1.095], "nearest_contacts_Å": "H···B 1.81, H···H 1.96, H···N 2.20, H···N 2.29, H···N 2.47, H···N 2.48", "gas's_Bader_charge": -0.02, "from_its_centre_to_the_untouched_film's_nearest_atom_Å": 1.58, "film's_largest_move_Å": "H 1.13", "film's_strain_energy_eV": 0.7, "film's_bonds_changed": "none", "gas's_atoms_from_its_centre_Å": "C 0.00 0.00 0.00; H -0.66 -0.38 0.77; H -0.58 0.16 -0.91; H 0.81 -0.71 -0.11; H 0.45 0.97 0.22", "film's_atoms_within_4_Å_of_that_centre": "H -1.54 1.35 1.00; B 0.42 1.60 1.91; N -1.09 1.59 1.87; N 0.69 -1.67 -2.08; N 1.67 1.20 -2.04; B -0.57 -2.28 -1.70; H 2.43 0.99 -1.40; N 1.08 0.60 2.73; Si 0.97 -0.14 -2.86; N 0.12 -2.13 2.34; Si 0.04 -0.70 3.28; N -1.84 -1.74 -2.24; N -0.59 0.48 -3.37; C 1.82 -2.98 0.23; Si 2.08 -2.56 -1.54; C 1.02 3.03 1.76; N -0.56 -3.58 -0.87; B -1.54 1.20 3.18; B 1.47 2.67 -2.24; N -1.06 3.63 -0.17; Si 0.56 3.87 0.20; Si 1.82 -2.80 2.10; H -2.99 1.95 -1.72"}}, "barrier_to_diffusion_eV": {"r²SCAN+rVV10": 2.06, "rev-vdW-DF2": 2.12, "PBE0-D3(BJ)": 1.88, "r²SCAN": 2.13}, "the_step_across_that_top_in_r²SCAN+rVV10": {"gas's_move_Å": 11.2, "film's_largest_move_Å": 1.5, "smallest_ring_found_that_the_gas_passes_through": "Si₅B₂C₂N₅", "larger_ring_found_around_the_gas_at_the_top": "Si₅B₃C₂N₆", "top_above_the_minima_on_its_two_sides,_at_the_relaxations'_settings_eV": [2.08, 2.12]}}}, "notes_on_the_results": {"doubts": ["The gas broke up or bonded to the film in 66 of the learned potential's 864 relaxations to a site. Those runs are left out. Many starts force it into tight places, so that share isn't a likelihood. Such a reaction could hold it more tightly, or carry it through in another form. A path also has to go round any hop in which it reacts, which can make the barrier far higher.", "At cell 1's lowest site, the film has settled 0.04 eV below its first form, even with the gas taken out, so that energy counts from the settled film.", "At cell 4's lowest site, the film has settled 0.12 eV below its first form, even with the gas taken out, so that energy counts from the settled film."]}, "run_times": ["r²SCAN+rVV10 relaxation and vibrations of the free gas, in VASP (5 atoms): 632 s on 16 vCPUs (Intel Xeon).", "single points in r²SCAN+rVV10, then rev-vdW-DF2, then r²SCAN, then PBE0-D3(BJ), in VASP, 18 runs (5 to 129 atoms): 166 to 1,861 s each on 16 vCPUs (AMD EPYC, Intel Xeon).", "r²SCAN+rVV10 relaxation of the film alone, in VASP, 12 runs (124 atoms): 172 to 467 s each on 16 vCPUs (AMD EPYC, Intel Xeon).", "the search for sites and paths with the learned potential PET-MAD-S 1.6, 5 runs (129 atoms): 2,838 to 4,436 s each on 16 vCPUs (AMD EPYC, Intel Xeon).", "r²SCAN+rVV10 relaxation of the gas at a site, in VASP, 13 runs (129 atoms): 150 to 390 s each on 16 vCPUs (AMD EPYC, Intel Xeon).", "r²SCAN+rVV10 search for the saddle at a top, in VASP, 16 runs (129 atoms): 288 to 1,078 s each on 16 vCPUs (AMD EPYC, Intel Xeon).", "r²SCAN+rVV10 relaxations from both sides of the highest top, in VASP, 5 runs (129 atoms): 1,260 to 2,464 s each on 16 vCPUs (AMD EPYC).", "single points in r²SCAN+rVV10, in VASP, 10 runs (124 atoms): 151 to 312 s each on 16 vCPUs (AMD EPYC, Intel Xeon).", "r²SCAN+rVV10 vibrations of the gas in the held film, in VASP, 10 runs (129 atoms): 1,186 to 1,670 s each on 16 vCPUs (AMD EPYC, Intel Xeon)."]}